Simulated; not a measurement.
{"formula": "YRu3Ga2", "space_group": "P6/mmm", "property": "magnetocrystalline anisotropy and orbital moments", "method": {"name": "r²SCAN with spin–orbit coupling, in the projected form, by second variation, summed by tetrahedra, without the spins' canting", "program": "dft", "known_error": "On 20 ferromagnetic metals in our tests, given their measured structures and orders, it had the measured easy direction for 16 and the anisotropy constant within a factor of two for 10, but another order can reverse its sign. r²SCAN has no unique form for spins that can tilt. On 60 random magnets with small cells, in the DFT code but with smearing, older PAW data and coarser k-meshes, the spin–orbit part in its multicollinear form, which we trust less, differed from the projected form's by a median of 21%, and had the other sign for 6."}, "notes": ["The anisotropy field is 2K/M, the magnetic hardness is √(K/μ₀M²), and the bound on the energy product is for a coercivity as large as that field.", "The anisotropy is for 0 K, and includes the dipolar energy. We haven't tested the orbital moments against measurements.", "The remaining notes are on the crystal's structure and ground state.", "r²SCAN can give a metal moments that are too large, or that the real one lacks, and can choose the wrong order."], "caution": "The crystal's structure or ground state is in some doubt; see the notes after the results.", "structure": {"cell": {"a": 5.411, "c": 4.016}, "sites": [["Y", "1a", 0, 0, 0], ["Ru", "3g", 0.5, 0, 0.5], ["Ga", "2c", "1/3", "2/3", 0]], "relaxed_in": "r²SCAN", "starting_structure": "a calculated one from the Alexandria database"}, "values": {"anisotropy_constant_MJ_per_m3": 2.17, "anisotropy_energy_meV_per_magnetic_atom": 0.46, "easy_axis": "c", "direction_is_clear_of_the_k_point_error": true, "anisotropy_field_T": 20, "magnetic_hardness_parameter": 5.98, "bound_on_the_energy_product_kJ_per_m3": 15, "spin_magnetisation_T": 0.28, "orbital_moments_μB": {"spins along c": {"Y": -0.01, "Ru": 0.069, "Ga": -0.001}, "spins along a": {"Y": -0.015, "Ru": 0.061, "Ga": -0.004}}}, "ground_state": {"method": "r²SCAN", "program": "dft", "energy_above_hull_meV_per_atom": 68, "magnetic_order": "ferromagnetic"}, "notes_on_the_results": {"notes": ["Spin–orbit coupling is added to the collinear state by second variation. In r²SCAN the spin moments within atomic spheres are Y −0.13, Ru 0.90, Ga −0.03 μB.", "The easy axis is c. Spins at right angles to it, along a, cost 0.46 meV per magnetic atom more, so K = 2.17 MJ/m³, to within about 0.06 from the k-points and how they are summed.", "In meV per magnetic atom, the energy along a less that along c is made of +0.48 from spin–orbit coupling in second variation with smearing, −0.02 from removing the smearing and +0.00 from the dipolar fields between the atoms (without a sample's shape). Half the change in each element's spin–orbit energy is Y +0.00, Ru +0.49, Ga −0.02. That splits what two elements cause together equally between them, and would add up to the first part if second order were exact.", "Orbital moments are means over a site's atoms, projected on orthogonalised (Löwdin) atomic orbitals, in second variation, and positive where parallel to the atom's spin.", "The dipolar part is summed over the spin density of the run without spin–orbit coupling. It leaves out each atom's field on itself, taking an atom to be all the points that lie nearest to it.", "In its projected form, r²SCAN sees the spin density only along the direction that is being tested, so a tilt of the spins away from that direction has no exchange field. Symmetry lets the spins cant when they lie along some of these directions. The projected form leaves out the energy of that canting, which can exceed the whole anisotropy, and reverse its sign.", "The finest k-mesh has 11,907 points. The directions' energies are summed on it by tetrahedra, which have no smearing but converge more slowly with the k-mesh. The density, the spin and orbital moments and the elements' shares have a Gaussian smearing of 0.1 eV. The PAW data and the cutoff, of 495 eV, are the defaults of the DFT code.", "The remaining notes are on the crystal's structure and ground state.", "The ground state leaves out spin–orbit coupling, which is strong on Ru, and can change or remove the moments, and with them the order and any gap."]}, "run_times": {"this_property": ["r²SCAN single point (6 atoms, 441 k-points, spin-polarised): 10 s on 4 vCPUs (Intel Xeon).", "NumPy and SciPy, dipolar sum over the spin density: 2 s on 4 vCPUs (Intel Xeon).", "r²SCAN single point with force-theorem magnetic anisotropy, continued from the converged state, 2 runs (6 atoms, 441 k-points, spin-polarised): 86 s (3,528-point k-mesh for the non-self-consistent bands) and 2.4 min (11,907-point k-mesh for the non-self-consistent bands) on 4 vCPUs (Intel Xeon).", "Together these used 16 vCPU-minutes."]}}